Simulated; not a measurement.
{"formula": "MgRh3", "space_group": "Imm2", "property": "surface energy and work function", "of": {"face": "(0 1 1)", "terminations": ["Rh, with Rh at 0.26 Å and Mg at 2.02 Å beneath it as cut", "Rh, with Mg at 0.34 Å beneath it as cut"]}, "method": {"name": "r²SCAN on a slab", "program": "dft", "known_error": "In our r²SCAN tests, work functions were 0.2 eV too low on average and up to 0.7 (37 faces of 16 crystals), and five elements' mean surface energies within 21% of measurement; compounds' are untested."}, "notes": ["The surface stress is rough: in our test on one face of a metal, it went from 0.8 to 1.9 N/m with the mesh and the thickness.", "The cut breaks 29.4 Rh–Rh (2.69 to 2.73 Å) and 22.0 Mg–Rh (2.64 to 2.78 Å) bonds per nm², for the two new faces together.", "The slab's two sides differ, so its energy and stress are their means, and any pair of numbers is in the order of the terminations.", "The slab is bare and stoichiometric. A learned potential (PET-OMat) chose its cut and starting positions, from which r²SCAN relaxed it, with its middle held. A reconstruction may have been missed, and no other thickness was tried."], "caution": "The crystal's structure or ground state is in some doubt; see the notes after the results.", "values": {"mean_surface_energy_J_per_m2": 2.15, "work_function_eV": [4.89, 4.44], "mean_tensile_surface_stress_averaged_over_directions_N_per_m": 2.1, "outer_atoms_move_out_from_slab_middle_A": [{"Rh": -0.09}, {"Rh": -0.1}]}, "structure": {"cell": {"a": 2.752, "b": 8.706, "c": 4.716}, "sites": [["Mg", "2a", 0, 0, 0], ["Rh", "2b", 0, 0.5, 0.0129], ["Rh", "4d", 0, 0.246, 0.3291]], "relaxed_in": "r²SCAN", "starting_structure": "a calculated one from the Materials Project", "slab": {"atoms": 16, "thickness_A": 16.6, "surface_cell": {"a": 2.75, "b": 5.14, "gamma": 74.5}}}, "ground_state": {"method": "r²SCAN", "program": "dft", "energy_above_hull_meV_per_atom": 0, "magnetic_order": "none"}, "notes_on_the_results": {"notes": ["Another cut of this face gives 2.19 J/m², as the mean of its two sides.", "The remaining notes are on the crystal's structure and ground state.", "Learned potentials relaxed some other structures of this formula and put them higher, and DFT didn't calculate them, so one may still be lower."]}, "run_times": {"this_property": ["The learned potential PET-OMat, first guess at the structure, which DFT may not use (4 atoms): 10 s on 4 vCPUs (AMD EPYC).", "The learned potential PET-OMat, screening and relaxations of candidate slabs, 3 runs (at most 112 atoms): from 21 s (1 face) to 1.7 min (13 faces) on 16 vCPUs, summing to 2.4 min.", "r²SCAN relaxation in a fixed cell, 4 runs (cell with vacuum): from 33 s to 62 s (both of those: 16 atoms, 112 k-points, 5 steps) on 16 vCPUs, summing to 3.2 min.", "r²SCAN single point, 4 runs (cell with vacuum): from 19 s (16 atoms, 240 k-points) to 69 s (16 atoms, 220 k-points) on 16 vCPUs, summing to 3.2 min.", "r²SCAN single point, 3 runs (4 atoms): from 48 s (3,388 k-points) to 85 s (3,600 k-points) on 4 vCPUs (Intel Xeon), summing to 3.6 min.", "Together these used 2.6 vCPU-hours.", "These runs were for 4 cuts of its faces together."]}}